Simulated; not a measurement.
{"formula": "Li3Mo(PO4)2", "space_group": "C2/m", "property": "refractive index and optical absorption", "method": {"name": "r²SCAN+U by independent particles, moved to HSE06's gap, without excitons, local fields, phonons or spin–orbit coupling", "program": "dft", "known_error": "We have no test on magnets, and in our tests on 54 other crystals with direct gaps over 1.2 eV, it missed the refractive index measured below the gap by 3% on average."}, "notes": ["In a magnet one shift for all transitions is crude, and those within an ion's own shell, which colour many such crystals, are missing.", "The onsets share the error of HSE06's gap. In our one test on a magnet of a 4d or 5d metal HSE06's gap was about 2 eV wider than the measured one, and in 44 magnetic insulators of 3d metals it missed by 0.7 eV on average.", "The remaining notes are on the crystal's structure and ground state.", "The gap in r²SCAN+U may be too narrow, but a U on Mo or W can also open a gap in a crystal that is really a metal.", "r²SCAN+U can choose the wrong magnetic order, or give one to a crystal that really has none."], "caution": "Some of these results are doubtful; see the notes after them.", "structure": {"cell": {"a": 8.315, "b": 5.509, "c": 6.153, "beta": 90.15}, "sites": [["Li", "2a", 0, 0, 0], ["Li", "4i", 0.3327, 0, 0.2198], ["Mo", "2c", 0, 0, 0.5], ["P", "4i", 0.3517, 0, 0.7382], ["O", "4i", 0.2425, 0, 0.9327], ["O", "4i", 0.2546, 0, 0.5242], ["O", "8j", 0.0325, 0.2761, 0.2585]], "relaxed_in": "r²SCAN+U (U = 2.7 eV on Mo)", "starting_structure": "a calculated one from the Alexandria database"}, "values": {"refractive_index_at_long_wavelengths": 1.8, "electronic_permittivity": 3.23, "refractive_index_at_589_nm": 1.83, "refractive_index_at_589_nm_by_polarisation": {"at 20° from c": 1.8, "along b": 1.84, "at 20° from a": 1.84}, "birefringence_at_long_wavelengths": 0.034, "birefringence_at_589_nm": 0.038, "abbe_number": 41, "onset_of_direct_absorption_at_1_per_μm_eV": 4.27, "onset_above_band_gap_eV": 0.24, "onset_of_direct_absorption_at_10_per_μm_eV": 4.4, "direct_absorption_at_589_nm_per_μm": 0, "efficiency_of_an_ideal_solar_cell_0.5_μm_thick_by_direct_absorption_percent": 0.0}, "ground_state": {"method": "r²SCAN+U", "program": "dft", "energy_above_hull_meV_per_atom": 11, "magnetic_order": "antiferromagnetic"}, "notes_on_the_results": {"notes": ["Every transition is moved down by 0.47 eV, which makes the least direct gap 4.04 eV, as in HSE06. That is also its band gap, to within 0.02 eV.", "The transition across r²SCAN+U's least direct gap is forbidden or nearly so: its Kane energy 2|p|²/m is under 0.01 eV. The first transition at that point whose mean Kane energy is 1 eV or more lies 2.65 eV higher.", "Some polarisation reaches 1 per μm at 4.20 eV, and each has done so by 4.87 eV. But they don't all reach it at once until 5.40 eV.", "Up to 11 eV, the mean ε₂, smoothed by 0.1 eV, has 5 peaks, of which the lowest in energy and the most prominent are 0.35 at 4.4 eV, 2.1 at 6.3 eV, 2.9 at 7.5 eV and 3.6 at 10.5 eV.", "HSE06 can hold up moments and open a false gap in a compound of a 4d or 5d metal that is really a metal, as many ruthenates and molybdates are."]}, "run_times": {"this_property": ["HSE06 single point with band energies (28 atoms, 24 k-points, bands at 8 k-points, spin-polarised): 37 s on 16 vCPUs (AMD EPYC).", "PBEsol+U single point (28 atoms, 12 k-points, spin-polarised): 19 s on 4 vCPUs (Intel Xeon).", "HSE06 single point (28 atoms, 24 k-points, spin-polarised): 70 s on 16 vCPUs (Intel Xeon).", "r²SCAN+U single point with independent-particle optics (28 atoms, 144 k-points, 72-point k-mesh for the optics, 160 bands, k·p interpolation between the k-points, spin-polarised): 39 s on 16 vCPUs (AMD EPYC).", "r²SCAN+U single point with independent-particle optics (28 atoms, 144 k-points, 1 k-point for the optics, 57 empty bands, spin-polarised): 57 s on 16 vCPUs (Intel Xeon).", "Together these used 55 vCPU-minutes."]}}